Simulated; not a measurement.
{"formula": "Cu2V2O7", "space_group": "Fdd2", "property": "effective masses", "method": {"name": "r²SCAN without spin–orbit coupling or phonons, as the bare bands' conductivity masses, averaged over each edge's carriers at 300 K", "program": "The DFT code and BoltzTraP2 26.3.1"}, "notes": ["A carrier's mass is the harmonic mean over directions.", "The distance to the next band is the least at one k-point, among the states within 0.1 eV of the edge.", "The moments are held in their order, which a real crystal may have lost at 300 K. Another order, even of nearly the same energy, can halve or double a heavy mass.", "Coordinates of k are in the reciprocal axes of the conventional cell.", "The remaining notes are on the crystal's structure and ground state.", "A real form can lie above another if it is made at high pressure or temperature. DFT can also misrank two forms, as r²SCAN puts rutile above anatase, and hcp Co above bcc.", "r²SCAN can choose the wrong magnetic order, or give one to a crystal that really has none."], "caution": "Some of these results are doubtful; see the notes after them.", "values": {"electron_mass_mₑ": 15, "electron_masses_by_direction_mₑ": {"along c": 13, "along a": 16, "along b": 18}, "electron_density_of_states_mass_mₑ": 14, "effective_density_of_conduction_states_at_300_K_per_cm3": 1.4e+21, "conduction_bottom_at": "near k = (0, 0.91, 0.25)", "distance_to_the_next_conduction_band_of_its_spin_eV": 0.0, "hole_mass_mₑ": 8.0, "hole_masses_by_direction_mₑ": {"along c": 5.7, "along b": 7.8, "along a": 13}, "hole_density_of_states_mass_mₑ": 10, "effective_density_of_valence_states_at_300_K_per_cm3": 8.1e+20, "valence_top_at": "near k = (0, 0.22, 0.53)", "distance_to_the_next_valence_band_of_its_spin_eV": 0.0}, "structure": {"cell": {"a": 8.592, "b": 20.521, "c": 6.371}, "sites": [["Cu", "16b", 0.1185, 0.0851, 0], ["V", "16b", 0.0957, 0.3002, 0.7309], ["O", "8a", 0, 0, 0.3986], ["O", "16b", 0.0563, 0.248, 0.2714], ["O", "16b", 0.0586, 0.3563, 0.5279], ["O", "16b", 0.0988, 0.0883, 0.7035]], "relaxed_in": "r²SCAN", "starting_structure": "a measured one from the Crystallography Open Database"}, "ground_state": {"method": "r²SCAN", "program": "dft", "energy_above_hull_meV_per_atom": 8, "magnetic_order": "antiferromagnetic"}, "notes_on_the_results": {"notes": ["HSE06 puts the conduction bottom at Γ, so the electrons' masses may differ from these.", "The gap of these bands, 1.38 eV, is well under HSE06's, 3.45, but HSE06 can overstate the gaps of such compounds, so either may be the nearer.", "The remaining notes are on the crystal's structure and ground state.", "The crystal lies 8 meV per atom above another structure of this formula, a measured one (COD 9009357) in space group C2/c.", "Without a U, the gap in r²SCAN of a compound with moments on an open d shell can be several times too narrow."], "on_the_method": {"known_error": "We have no test on magnets or on bands as narrow as its electrons' and holes', whose masses depend strongly on the functional, and whose real carriers often hop as small polarons."}}, "run_times": {"this_property": ["r²SCAN single point with band energies, 6 runs (22 atoms, 147 k-points, spin-polarised): from 43 s (bands at 2 k-points) to 2.3 min (bands at 320 k-points) on 16 vCPUs (AMD EPYC), summing to 10 min.", "BoltzTraP2, band interpolation and Boltzmann transport (22 atoms, 16 bands, 570 irreducible k-points): 8 s on 4 vCPUs (AMD EPYC).", "Together these used 2.7 vCPU-hours."]}}